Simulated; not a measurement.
{"formula": "Tl2Pu3TeO12", "space_group": "P-1", "property": "magnetic ground state among collinear orders", "method": {"name": "r²SCAN+U (U = 1 eV on Pu)", "program": "dft", "known_error": "Our tests don't give its error for the magnetic order of a compound of Np or Pu, and it can choose the wrong order, or give one to a crystal that really has none."}, "notes": ["The moments are spins alone, and a site's is that within a sphere whose radius is about 0.4 of its atom's shortest bond.", "A label such as Pu1 counts that element's sites, in the structure's order.", "The values with spin–orbit coupling rest on a further run, with no atom moved and the spins started along c. All the others leave it out. A small change in an actinide's spin doesn't show that the coupling matters little.", "The moments on plutonium are the spins alone, without the orbital moment, which opposes the spin and is usually as large or larger. The real moments on plutonium, and their order, may be quite different, or they may vanish.", "With a U, an order of the f orbitals can distort a crystal far more than it really does."], "caution": "Some of these results are doubtful; see the notes after them.", "values": {"magnetic_order": "ferromagnetic", "kind_of_order_is_decided_in_this_method": false, "net_moment_μB_per_formula_unit": 8.0, "magnetisation_T": 0.27, "site_moments_μB": {"Pu1": 2.59, "Pu2": 2.65, "Pu3": 1.82, "O5": -0.05, "O1": -0.16, "O4": -0.16, "O3": -0.12}, "with_spin_orbit": {"sizes_of_spin_moments_μB": {"Pu": {"from": 1.67, "to": 2.5}, "O": {"from": 0.01, "to": 0.14}}, "net_spin_moment_μB_per_formula_unit": 7.61}, "without_it_on_the_same_k_points": {"sizes_of_spin_moments_μB": {"Pu": {"from": 1.82, "to": 2.65}, "O": {"from": 0.02, "to": 0.16}}, "net_spin_moment_μB_per_formula_unit": 8.0}, "list_of_orders": [{"order": "parallel spins", "energy_meV_per_magnetic_atom": 0}, {"order": "spins opposed in none of the Pu2–Pu3 pairs at 3.95 Å, none of the Pu1–Pu3 pairs at 3.97 Å, none of the Pu1–Pu2 pairs at 4.00 Å, all at 6.67 Å and all of the Pu1–Pu3 pairs at 6.69 Å", "energy_meV_per_magnetic_atom": 0.7}, {"order": "spins opposed in half of the Pu2–Pu3 pairs at 3.95 Å, none of the Pu1–Pu3 pairs at 3.97 Å, half of the Pu1–Pu2 pairs at 4.00 Å, half at 6.67 Å and none of the Pu1–Pu3 pairs at 6.69 Å", "energy_meV_per_magnetic_atom": 3.1}, {"order": "spins opposed in all of the Pu2–Pu3 pairs at 3.95 Å, none of the Pu1–Pu3 pairs at 3.97 Å, all of the Pu1–Pu2 pairs at 4.00 Å, none at 6.67 Å and all of the Pu1–Pu3 pairs at 6.69 Å", "energy_meV_per_magnetic_atom": 6.0}]}, "structure": {"cell": {"a": 7.746, "b": 7.802, "c": 7.823, "alpha": 60.8, "beta": 61.39, "gamma": 61.87}, "sites": [["Tl", "2i", 0.2219, 0.7018, 0.4448], ["Pu", "1a", 0, 0, 0], ["Pu", "1e", 0.5, 0.5, 0], ["Pu", "1f", 0.5, 0, 0.5], ["Te", "1d", 0.5, 0, 0], ["O", "2i", 0.1536, 0.7181, 0.0713], ["O", "2i", 0.2111, 0.0527, 0.0748], ["O", "2i", 0.2228, 0.0566, 0.6481], ["O", "2i", 0.4419, 0.3399, 0.288], ["O", "2i", 0.4483, 0.9474, 0.2907], ["O", "2i", 0.462, 0.2876, 0.918]], "relaxed_in": "r²SCAN+U (U = 1 eV on Pu)", "starting_structure": "a calculated one from the Alexandria database"}, "ground_state": {"method": "r²SCAN+U", "program": "dft", "energy_above_hull_meV_per_atom": 191}, "notes_on_the_results": {"notes": ["By their coarse meshes of k-points, the list's energies can be several meV off.", "The crystal's relaxation moved far from the starting structure.", "The crystal's relaxation began in space group R-3m with 18 atoms in the primitive cell, and didn't keep that symmetry.", "The magnetic order is undecided, since the lowest states are too close to rank with confidence. One of them has opposed spins and no net moment, and the values are for another. The pairs that O bridges at over 140° are Pu–O–Pu at 4.00 Å (140°).", "This is the lowest state found from 21 collinear starts. The list's distances and energies, per Pu, are from rougher runs with fewer k-points, on the structure relaxed from parallel spins. With the full k-points, and relaxed only where that promised a gain, the best other state lies 0.8 meV per Pu higher. The gap depends on the order: in r²SCAN+U and on the same k-points, another state, with opposed spins and no net moment, has a gap that is 0.10 eV wider. In the rougher runs, an opposed order at +3.2 meV per Pu has a gap in r²SCAN+U that is 0.18 eV wider than parallel spins'. The list leaves out further states, from +3.2 up.", "The electrons with a U may settle in several states, and this is the lowest that a search found in this cell. The orbitals with a U have less symmetry than the starting structure, and the atoms were free to follow."]}}